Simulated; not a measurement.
{"material": "amorphous C₈₇H₁₃ at 2.854 g/cm³", "family": "covalent amorphous films", "design": {"base": "C", "second": "H", "second_percent": 13, "third": null, "third_percent": 0, "fourth": null, "fourth_percent": 0, "packing": 89}, "nominal_atomic_percent": {"C": 87.0, "H": 13.0}, "method": "Learned potentials (NEPs) cooled 6 melts of about 108 atoms (starting temperature 4000 K) at 35 to 140 K/ps, at the design's density. Of several coolings of each, the amorphous one of lowest energy was annealed by the learned potential PET-MAD. The amorphous ones were 6 from NEP89. r²SCAN+rVV10 then relaxed each glass's atoms at 0 K. Springs hindered gas molecules from forming while it was hot, and where there is Si they also hinder any O from bonding to C or H. The density is an input. So fast a quench leaves far more dangling bonds than a real film has, and the composition may really crystallise or unmix. VASP then calculated the cells in r²SCAN+rVV10 at one k-point, without spin. A cell counts as relaxed if no force is over 0.15 eV/Å. A learned potential proposes how the ions follow a strain or a field, and directions in which it slides are pinned. That can leave one cell's modulus a fifth too high. The moduli are Voigt's averages, an upper bound. Neighbours are counted within 0.4 Å of the sum of their covalent radii but not across four-membered rings, and their means are over the atoms other than hydrogen. The mean bond length averages each kind of bond's median, and leaves out bonds to hydrogen. The formation energy is from the elements' crystals and molecules, whose runs had their own cutoff and k-meshes, with no correction. The electrons' responses are plain r²SCAN's. The spectrum is of independent electrons on a finer mesh, with the empty bands raised by HSE06's shift. The index is at 633 nm, from ε∞ in a finite field, with that spectrum's dispersion. A defect's absorption can pull a cell's index below √ε∞.", "check_against_measurements": {"summary": "Against measurements on deposited films, at their measured densities, this method's mean error, and its root-mean-square error in a change, were: Young's modulus 15% high and 31% (9 cases, and 4 with no value); index 31% high and 76% (10 cases, and 7 with no value); dielectric constant κ 4% low and 23% (13 cases, and 1 with no value). Over amorphous materials of all sorts, they were 1% high and 2% for 50 bond lengths, and 1% high and 13% for 53 coordination numbers. The index did no better than predicting no change. No formation energy or thermal conductivity was compared.", "properties": {"Young's modulus": {"bar": "missed, with an error in a change of 31%, against a bar of 22% and 143% for predicting no change", "least_change_taken_as_resolved": "37%"}, "dielectric constant κ": {"bar": "missed, with an error in a change of 23%, against a bar of 15% and 40% for predicting no change", "least_change_taken_as_resolved": "27%"}, "mean bond length": {"bar": "missed, with an error in a change of 2.7% among films, against a bar of 2% and 22% for predicting no change", "least_change_taken_as_resolved": "4%"}, "mean coordination number": {"bar": "missed, with an error in a change of 13% (15% among films), against a bar of 10% and 69% for predicting no change", "least_change_taken_as_resolved": "17%"}}, "failed": {"refractive index": "an error in a change of 76%, against a bar of 3.5% and 18% for predicting no change"}}, "density_g_per_cm3": {"mean": 2.854, "standard_error": 0.0, "cells": 6}, "youngs_modulus_gpa": {"mean": 580.237, "standard_error": 6.363, "cells": 6}, "mean_coordination": {"mean": 3.614, "standard_error": 0.024, "cells": 6}, "mean_bond_length_angstrom": {"mean": 1.51, "standard_error": 0.004, "cells": 6}, "formation_energy_ev_per_atom": {"mean": 0.477, "standard_error": 0.012, "cells": 6}, "pressure_gpa": {"mean": 11.996, "standard_error": 1.952, "cells": 6}, "reuss_lower_bound_on_youngs_modulus_gpa": 562.862, "neighbours": {"C": {"C": {"number": 3.465, "median_distance_angstrom": 1.51}, "H": {"number": 0.149, "median_distance_angstrom": 1.082}}, "H": {"C": {"number": 1.0, "median_distance_angstrom": 1.082}}}, "notes_on_the_results": {"remarks": ["Cell 1 gave no response to a field. Its ε∞ was very uneven or far too large, as a level in the gap can make it, and is left out.", "Cell 2 gave no response to a field. Its gap in r²SCAN is under 0.25 eV, which is too narrow for a finite field.", "Cell 4 gave no response to a field. Its gap in r²SCAN is under 0.25 eV, which is too narrow for a finite field.", "HSE06's highest filled and lowest empty levels at Γ, which may be a defect's, lie 0.60, 0.48, 1.71, 0.47 eV apart in the cells. It puts the six levels on each side of the gap 0.72 eV further apart, on average, than r²SCAN does."]}, "run_times": ["melt and quenches on learned NEPs in LAMMPS, and an anneal on PET-MAD-S 1.6, 6 runs (108 to 109 atoms): 5,824 to 6,145 s each on 4 vCPUs (AMD EPYC).", "r²SCAN+rVV10 relaxation in VASP, 6 runs (108 to 109 atoms): 216 to 2,409 s each on 16 vCPUs (AMD EPYC, Intel Xeon).", "r²SCAN response to a field in VASP, 2 runs (108 to 109 atoms): 580 to 653 s each on 16 vCPUs (AMD EPYC, Intel Xeon).", "r²SCAN+rVV10 force constants in VASP, 2 runs (108 to 109 atoms): 316 to 394 s each on 16 vCPUs (Intel Xeon).", "r²SCAN+rVV10 elastic constants in VASP, 6 runs (108 to 109 atoms): 482 to 1,308 s each on 16 vCPUs (AMD EPYC, Intel Xeon).", "HSE06 levels in VASP, 4 runs (108 to 109 atoms): 65 to 335 s each on 16 vCPUs (AMD EPYC, Intel Xeon).", "r²SCAN optical spectrum in VASP, 4 runs (108 to 109 atoms): 216 to 392 s each on 16 vCPUs (AMD EPYC, Intel Xeon).", "r²SCAN response to a field in VASP, with no result, 2 runs: 39 to 65 s each on 16 vCPUs (AMD EPYC, Intel Xeon)."]}